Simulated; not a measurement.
{"formula": "SrRh2Zn2B", "space_group": "P4/mmm", "property": "orbital make-up of the electronic states", "method": {"name": "r²SCAN, with Löwdin's projections of the states", "program": "our DFT code", "known_error": "In our tests on 61 crystals, our DFT code and VASP agreed within 0.05 eV on a centre and 1 point on a share nine times in ten, but another choice of orbitals often changes a share by 10 to 60% of itself, and typically moves a centre by 0.1 eV, or by 0.3 for an early metal's d and 0.7 for a metal's p."}, "notes": ["Our DFT code projects the states on free atoms' orbitals, made orthogonal by Löwdin's method, and our own script averages over energy, so counts and shares are approximate.", "A shell's centre is the mean energy of the middle 80% of its filled states, over all its element's atoms, and its marks are the means around their 10% and 90% points. Its count includes its share of the bonds, so a formally empty shell has one too.", "In our tests against measurement (in arXiv:1505.05245 and arXiv:2007.11150), r²SCAN put the d states of Zn and Cd 1.6 to 3.2 eV too high.", "Energies are from the Fermi level, and states are counted down to −12 eV, or −17 for Zn 3d and B 2p. A shell may have gaps between its marks, so its centre is a mean and needn't be a level. Weight in a distant band can pull a mark far out, and the centre too.", "Densities of states are of both spins, and are converged to about 5%, except beside narrow peaks and in dips. Those at the Fermi level are averaged over about 0.1 eV, so beside a steep edge they take in its tail.", "The rest of the states lies in shells that aren't named, such as most elements' outer s, or in no orbital, as between the atoms. Most metals' empty p shells aren't projected on, so their neighbours' counts and shares take in part of that weight.", "The empty d shell of Sr is projected on for the shares, and not for the counts.", "The d shell of Sr is wide enough to take in part of the neighbours' states, so its weight at the Fermi level can be too high."], "structure": {"cell": {"a": 4.142, "c": 5.789}, "sites": [["Sr", "1a", 0, 0, 0], ["Rh", "2e", 0, 0.5, 0.5], ["Zn", "2h", 0.5, 0.5, 0.2299], ["B", "1b", 0, 0, 0.5]], "relaxed_in": "r²SCAN", "starting_structure": "a calculated one from the Alexandria database"}, "values": {"filled_shells": {"Rh 4d": {"electrons_per_atom": 8.5, "centre_eV": -3.05, "lower_mark_eV": -5.7, "upper_mark_eV": -1.5}, "Zn 3d": {"electrons_per_atom": 10.0, "centre_eV": -7.34, "lower_mark_eV": -7.6, "upper_mark_eV": -7.0}, "B 2p": {"electrons_per_atom": 2.5, "centre_eV": -3.89, "lower_mark_eV": -6.3, "upper_mark_eV": -1.0}}, "states_at_the_fermi_level_per_eV_per_atom": 0.47, "mean_states_per_eV_per_atom_in_ranges_from_the_fermi_level": {"−1.5 to 0 eV": 0.33, "−0.3 to 0 eV": 0.34, "0 to 0.3 eV": 0.46, "0 to 1.5 eV": 0.44}, "shares_at_the_fermi_level_percent": {"Sr 4d": 31, "Rh 4d": 20, "B 2p": 10, "Zn 3d": 1, "the rest": 38}, "states_at_the_fermi_level_per_eV_per_atom_of_its_element": {"Sr 4d": 0.87, "Rh 4d": 0.28, "Zn 3d": 0.009, "B 2p": 0.29}}, "ground_state": {"method": "r²SCAN", "program": "our DFT code", "energy_above_hull_meV_per_atom": 1, "magnetic_order": "none"}, "notes_on_the_results": {"notes": ["Within 1.5 eV of the Fermi level the density of states, per eV and atom and averaged over about 0.1 eV, is highest (0.92) at the lower end of that range. Within 1.5 eV of the Fermi level it is lowest (0.15) at −0.75 eV."]}, "run_times": {"this_property": ["Our DFT code, r²SCAN single point with density of states, 2 runs (6 atoms, 486 k-points, 3,072-point k-mesh for the density of states): 41 to 42 s each on 4 vCPUs (AMD EPYC).", "Of these, the runs added for the analysis of the shells (methods run: r²SCAN) used 2.7 vCPU-minutes.", "Of these, the runs added for the analysis of the Fermi level (methods run: r²SCAN) used 2.8 vCPU-minutes.", "A calculation may also rest on runs that weren't added for it."]}}